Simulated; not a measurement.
{"formula": "Cs2AgICl6", "space_group": "I4/mmm", "property": "relaxed structure and formation energy", "method": {"name": "r²SCAN+rVV10", "program": "dft"}, "notes": ["A learned potential took the relaxation's first steps, and DFT finished it. No distortion of lower symmetry was looked for, except any that an order of spins or orbitals brings, so the crystal may be unstable against one.", "The values with spin–orbit coupling rest on a further run, with no atom moved. All the others leave it out.", "The hull is built from a list of measured and predicted phases of these elements, in the same method. Most of those were relaxed by a learned potential and then loosely by DFT, which in a few left the potential's cell as it was.", "In our tests the cohesive energies of 22 transition metals missed by 0.4 eV per atom on average, and a compound carries its elements' errors in proportion.", "A label such as Cl1 counts that element's sites, in the structure's order.", "The formation energy is relative to bcc Cs, fcc Ag, solid I₂ and Cl₂ molecules.", "Our list of phases has no other structure of this formula, so none was compared.", "Its two gaps alone don't show whether spin–orbit coupling has inverted the bands.", "r²SCAN+rVV10 puts Cu's and Ag's filled d levels too high, so such a compound's gap is typically 1 to 2 eV too narrow, and can close.", "With spin–orbit coupling a gap in r²SCAN+rVV10 is usually too narrow, unless the bands are inverted, so it needn't be nearer the real one than the gap without."], "caution": "Some of these results are doubtful; see the notes after them.", "structure": {"cell": {"a": 7.782, "c": 10.76}, "sites": [["Cs", "4d", 0, 0.5, 0.25], ["Ag", "2a", 0, 0, 0], ["I", "2b", 0, 0, 0.5], ["Cl", "4e", 0, 0, 0.2659], ["Cl", "8h", 0.2154, 0.2154, 0]], "relaxed_in": "r²SCAN+rVV10", "before_relaxation": {"source": "a calculated one from the Alexandria database", "space_group": "I4/mmm", "cell": {"a": 7.969, "c": 11.205}, "sites": [["Cs", "4d", 0, 0.5, 0.25], ["Ag", "2a", 0, 0, 0], ["I", "2b", 0, 0, 0.5], ["Cl", "4e", 0, 0, 0.2737], ["Cl", "8h", 0.2126, 0.2126, 0]]}}, "values": {"formation_energy_eV_per_atom": -1.255, "energy_above_hull_meV_per_atom": 59, "cohesive_energy_eV_per_atom": 2.66, "band_gap_eV": 0.2, "gap_is_direct": false, "least_direct_gap_eV": 0.3, "density_g_per_cm3": 3.64, "volume_Å3_per_atom": 32.58, "magnetic_order": "none", "formation_energy_with_spin_orbit_eV_per_atom": -1.261, "band_gap_with_spin_orbit_eV": 0.08, "least_direct_gap_with_spin_orbit_eV": 0.13, "dimensions_of_bonding": 3, "is_polar": false, "nearest_neighbours_Å": {"Ag–Cl": 2.37, "I–Cl": 2.52, "Cs–Cl": 3.87}, "neighbours": {"Cs": "12 Cl (8 at 3.87 and 4 at 3.89 Å) [CsCl₁₂ cuboctahedron]", "Ag": "6 Cl (4 at 2.37 and 2 at 2.86 Å) [AgCl₆ octahedron, uneven bonds]", "I": "2 Cl at 2.52 Å (180° apart)", "Cl1": "1 I at 2.52 Å, 1 Ag at 2.86 Å (I–Cl–Ag 180°) and 4 Cs at 3.89 Å", "Cl2": "1 Ag at 2.37 Å and 4 Cs at 3.87 Å"}, "lowest_mixture_of_other_formulas": [{"formula": "CsAgCl3", "space_group": "I4/mmm", "share_of_atoms": 0.5, "formation_energy_eV_per_atom": -1.413, "structure_is_from": "the Materials Project"}, {"formula": "CsICl4", "space_group": "C2/c", "share_of_atoms": 0.3, "formation_energy_eV_per_atom": -1.102, "structure_is_from": "Alexandria"}, {"formula": "CsICl2", "space_group": "R-3m", "share_of_atoms": 0.2, "formation_energy_eV_per_atom": -1.385, "structure_is_from": "the Materials Project"}], "energy_above_that_mixture_meV_per_atom": 59}, "notes_on_the_results": {"notes": ["With a gap as narrow as this crystal's, r²SCAN+rVV10 can put the wrong valley lowest, as it does in Ge.", "No moments survive from a start with parallel spins.", "The band gap is indirect, from the zone-boundary point k = (0.5, 0.5, 0) to the zone-boundary point k = (0, 0, 1). The least direct gap lies at the zone-boundary point k = (0.5, 0.5, 0). Here k is in the reciprocal axes of the conventional cell."], "on_the_method": {"known_error": "On compounds with a large volume per atom in our tests, it missed measured formation enthalpies by 0.06 eV per atom and volumes by 1.7% on average. Its competing phases and elements may have used any of our builds. Put on one zero, their energies agreed within 0.13 meV per atom in nine of ten, but about one magnetic run in fifty ended in another state."}}, "run_times": {"relaxation_and_ground_state": ["The learned potential PET-MAD, first guess at the structure, which DFT may not use (10 atoms): 16 s on 4 vCPUs (AMD EPYC).", "r²SCAN+rVV10 single point, 6 runs (10 atoms): from 10 s (75 k-points, light settings) to 21 s (5×5×5 k-mesh) on 4 vCPUs (Intel Xeon), summing to 89 s.", "r²SCAN+rVV10 relaxation (10 atoms, 75 k-points, 8 steps): 12 s on 16 vCPUs (Intel Xeon).", "r²SCAN+rVV10 single point with band energies (10 atoms, 75 k-points, bands at 61 k-points): 10 s on 16 vCPUs (Intel Xeon).", "r²SCAN+rVV10 single point with band energies, 2 runs (10 atoms, 75 k-points): 20 s (bands at 28 k-points) and 20 s (bands at 26 k-points) on 4 vCPUs (Intel Xeon).", "r²SCAN+rVV10+SOC single point with band energies, 2 runs (10 atoms, 75 k-points): 14 s (bands at 9 k-points) and 28 s (with a search for the band edges over many further k-points) on 16 vCPUs (Intel Xeon).", "Together these used 27 vCPU-minutes."]}}